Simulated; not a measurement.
{"formula": "MoNi4Pd", "space_group": "F-43m", "property": "magnetic ground state among collinear orders", "method": {"name": "r²SCAN", "program": "dft", "known_error": "On metals of V to Ni other than oxides and halides in our tests, it told rightly whether a magnet has a net moment or is an antiferromagnet in 82 of 96, made strong magnets' net moments 14% too large on average, and gave moments to 13 of 22 that have no magnetic order. Its competing phases and elements may have used any of our builds. Put on one zero, their energies agreed within 0.13 meV per atom in nine of ten, but about one magnetic run in fifty ended in another state."}, "notes": ["The moments are spins alone, and a site's is that within a sphere whose radius is about 0.4 of its atom's shortest bond.", "The polarisation is averaged over about 0.1 eV.", "Moments that are too large can reverse the polarisation's sign, as they do in iron.", "In our tests r²SCAN made most magnetic metals' net moments too large, a few by over half. A weak moment can be several times too large, and even a large one may not be real."], "caution": "Some of these results are doubtful; see the notes after them.", "structure": {"cell": {"a": 6.574}, "sites": [["Mo", "4a", 0, 0, 0], ["Ni", "16e", 0.625, 0.625, 0.625], ["Pd", "4c", 0.25, 0.25, 0.25]], "relaxed_in": "r²SCAN", "starting_structure": "a calculated one from the Alexandria database"}, "values": {"magnetic_order": "ferromagnetic", "kind_of_order_is_decided_in_this_method": false, "net_moment_μB_per_formula_unit": 1.08, "magnetisation_T": 0.18, "site_moments_μB": {"Ni": 0.31}, "spin_polarisation_at_fermi_level_percent": 7, "list_of_orders": [{"order": "parallel spins", "energy_meV_per_magnetic_atom": 0}, {"order": "spins opposed in half of the Ni–Ni pairs at 4.03 Å (0.2 μB on only 3/4 of the Ni)", "energy_meV_per_magnetic_atom": 3.0}, {"order": "no moments", "energy_meV_per_magnetic_atom": 4.4}]}, "ground_state": {"method": "r²SCAN", "program": "dft", "energy_above_hull_meV_per_atom": 24}, "notes_on_the_results": {"notes": ["By their coarse meshes of k-points, the list's energies can be several meV off.", "The magnetic order is undecided, since the lowest states are too close to rank with confidence. One of them has opposed spins and no net moment, and the values are for another. DFT often gives a metal weak moments that the real one lacks, so this one's may not be real.", "This is the lowest state found from eight collinear starts. The list's distances and energies, per Ni, are from rougher runs with fewer k-points, on the structure relaxed from parallel spins. With the two compared states relaxed and with the full k-points, the best other state lies 2.8 meV per Ni higher."]}}